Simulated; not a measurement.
{"material": "amorphous SiO₂/largely crystalline HfO₂ with an oxide layer of 75% Sc and 25% Ga", "family": "dipole layers between amorphous silica and largely crystalline hafnia", "design": {"dopant": "Ga", "codopant": "Sc", "share": 75}, "added_cations_1e14_per_cm2": {"Ga": 1.81, "Sc": 5.44}, "method": "Learned potentials made this structure. NEP89 quenched the two films, and PET-MAD relaxed them, and then, with every mass set to 25 u, melted the middle of the stack at 5000 K, held it at 3200 K for 4.5 ps, cooled it to 1400 K in 9 ps and then to 100 K, and relaxed it. r²SCAN at 500 eV (PAW, Γ point, dipole correction) then relaxed it for up to 12 steps, towards 0.12 eV/Å. Atoms tagged 0 stayed where the potentials put them, and those tagged 2 moved as one body. The undoped stacks' and crystalline oxides' values were calculated beforehand in the DFT code, with the same PAW files. A threshold shift is the vacuum step of a blank, which is the same stack with a layer of HfO₂, less this stack's.", "check_against_measurements": "This method missed its check: for six elements, differences between mean shifts were 0.32 V off, where 0.25 was allowed and predicting no change gives 0.44. That supports a large change's direction, and not its size. The other quantities are unchecked. No measured shift was compared for Ga. Measured with Sc alone, in other stacks: −0.05 V for a whole film of its oxide, with fixed charge taken out (Adachi et al., ECS Transactions 11(4), 157, 2007).", "limits": "There is no silicon channel, gate metal or fixed charge, and the layer was put at the interface by hand. The potentials have no explicit long-range electrostatics. PET-MAD's energies favour large dipoles more than r²SCAN's do, so it probably exaggerates differences between layers. The slab's free faces can set its gap. The melt's height is fixed by an assumed volume for each oxide, which the added thickness mostly repeats.", "note": "This is one small glass. Its step scatters from glass to glass by 0.6 to 1.2 V, depending on the layer, so only the mean of many is a prediction. A state's shares are as the DFT code divides it among the atoms, and another division would give other shares.", "zero_of_the_shifts": "The blank only adds HfO₂ to HfO₂, which should shift nothing, yet its vacuum step lies 0.26 ± 0.05 V from that of the stack with no layer, for an unknown cause. So the zero of these shifts is unsure by about that much, and those from the blank were mostly more negative than the measured ones. This layer's mean shift is negative from the blank and positive from the stack with no layer, so the calculation doesn't show which way it moves a threshold.", "threshold_shift_of_all_cells_V": {"mean": -0.206, "standard_error": 0.065, "cells": 125, "mean_from_the_stack_with_no_layer": 0.062}, "r2SCAN": {"vacuum_step_hafnia_less_silica_eV": -1.272, "slab_gap_eV": 4.059, "highest_filled_state_shares": {"Si": 0.0, "O": 0.95, "Hf": 0.05, "Ga": 0.0, "Sc": 0.0}, "lowest_empty_state_shares": {"Si": 0.02, "O": 0.41, "Hf": 0.26, "Ga": 0.03, "Sc": 0.29}, "threshold_shift_V": -0.506, "largest_force_left_eV_per_angstrom": 0.086, "dopants": {"Ga": {"effective_coordination_number": 4.05, "oxygen_bond_angstrom": 1.875, "share_of_its_oxygens_on_Si": 0.44, "share_of_its_oxygens_on_Hf": 0.56}, "Sc": {"effective_coordination_number": 4.8, "oxygen_bond_angstrom": 2.071, "share_of_its_oxygens_on_Si": 0.22, "share_of_its_oxygens_on_Hf": 0.83}}, "Si_O_Si_bridges": 43, "oxygens_on_one_Si": 10, "O_O_bonds": 0}, "structure_from_the_learned_potentials": {"cell_angstrom": [10.5, 10.5, 29.0], "elements": "Si O O Si O O O O O O O O O O Si O O O O Si O Si O Si O O O Si O O Si O Si Si O O O O O Si O O Si Si Si Si Si O O O O O O Si Si O O O Si Si Si Si O O O O O O Si Si O O O O O Hf O O Hf Hf O O O Hf Hf O Hf O Hf O O Hf O O O O O O O O O O Hf Hf O Hf O Hf Hf Hf O O Hf O O O O O O O O Hf O O O O O O Hf O O Hf O Hf Hf O Hf O Hf Hf Hf O O O Ga O O Ga O Sc O Sc O Sc Sc O O O Sc O Sc O O O", "tags": "01100000110010110111111101010010011001101110101111100110110000110000011012222112121222122211122222122121112111112111221112112121122211112221212211111111111111111111", "positions_angstrom": [[5.218, 5.362, 8.149], [1.562, 6.495, 12.033], [8.105, 3.901, 9.437], [4.324, 3.213, 6.26], [1.137, 1.319, 6.075], [6.629, 0.207, 6.278], [0.399, 10.289, 8.23], [4.559, 6.758, 7.59], [2.254, 4.88, 9.752], [2.291, 0.826, 12.622], [2.836, 3.386, 5.618], [2.194, 7.564, 6.805], [0.88, 8.156, 10.065], [7.838, 1.337, 8.395], [1.602, 3.452, 9.407], [9.885, 5.925, 10.279], [4.456, 1.588, 6.388], [9.084, 9.294, 9.957], [5.272, 8.684, 10.454], [9.057, 1.454, 12.254], [5.751, 7.4, 12.935], [4.44, 9.79, 9.588], [3.936, 0.388, 10.675], [5.698, 4.269, 10.942], [0.028, 6.51, 5.657], [9.437, 10.39, 12.406], [10.154, 7.907, 7.811], [0.295, 7.018, 11.091], [5.563, 3.87, 5.384], [4.366, 4.037, 7.682], [1.572, 2.129, 11.948], [4.326, 9.26, 6.437], [7.028, 4.199, 6.085], [9.483, 4.718, 9.24], [9.742, 7.834, 12.057], [3.38, 8.829, 8.802], [7.637, 2.713, 6.294], [7.303, 9.124, 11.892], [5.529, 5.394, 9.735], [1.472, 2.885, 6.354], [5.271, 9.508, 18.074], [5.53, 7.725, 16.041], [3.907, 0.55, 12.293], [0.607, 7.782, 6.487], [1.844, 3.876, 14.329], [0.201, 0.11, 6.608], [8.866, 9.134, 11.574], [6.858, 4.403, 12.087], [8.494, 6.081, 14.156], [8.146, 1.658, 10.956], [4.525, 1.816, 13.087], [1.792, 2.91, 7.946], [9.182, 0.542, 6.297], [5.744, 8.704, 12.005], [7.506, 2.392, 9.66], [9.522, 5.233, 7.707], [5.983, 2.825, 10.125], [10.498, 2.122, 12.026], [10.381, 8.952, 9.043], [7.81, 1.194, 6.793], [5.103, 0.162, 6.83], [3.623, 8.076, 7.376], [1.131, 5.286, 14.581], [0.011, 3.534, 9.583], [5.194, 0.178, 8.437], [0.514, 9.245, 5.773], [6.644, 5.122, 7.38], [0.252, 3.848, 5.881], [9.777, 5.136, 6.12], [4.506, 2.517, 14.577], [3.438, 3.807, 14.662], [8.309, 4.967, 5.398], [2.505, 3.971, 18.795], [5.413, 8.368, 21.792], [5.414, 5.649, 21.607], [1.916, 6.903, 23.189], [1.915, 5.65, 21.607], [4.558, 4.65, 17.406], [9.31, 0.583, 19.437], [5.411, 1.648, 23.181], [7.912, 9.145, 14.651], [3.661, 0.355, 23.545], [3.77, 1.523, 19.397], [7.162, 9.486, 22.078], [0.163, 4.24, 22.095], [1.91, 3.123, 21.799], [3.783, 8.542, 16.687], [7.16, 2.795, 23.615], [8.91, 1.648, 23.183], [8.913, 3.126, 21.802], [9.237, 2.231, 17.694], [5.206, 8.093, 19.594], [0.528, 5.038, 17.244], [7.162, 8.05, 23.611], [1.906, 0.399, 21.594], [8.917, 5.654, 21.613], [8.91, 0.401, 21.594], [1.915, 8.37, 21.791], [3.856, 1.565, 15.752], [0.161, 2.794, 23.616], [5.411, 0.397, 21.593], [7.27, 4.212, 19.932], [3.663, 4.238, 22.088], [2.039, 0.342, 19.352], [7.453, 1.47, 19.629], [8.814, 5.597, 19.52], [3.664, 8.051, 23.61], [9.538, 5.769, 15.981], [6.928, 7.37, 14.559], [9.316, 9.112, 15.935], [6.961, 9.357, 19.946], [10.352, 4.397, 19.892], [5.414, 6.902, 23.19], [1.838, 1.772, 17.575], [2.416, 9.819, 17.612], [5.766, 2.076, 17.878], [7.16, 0.353, 23.55], [3.666, 5.606, 23.562], [4.322, 4.456, 11.789], [8.494, 2.12, 13.622], [0.262, 9.751, 19.914], [3.664, 9.486, 22.074], [6.718, 6.925, 18.89], [10.471, 0.229, 15.639], [7.164, 5.606, 23.568], [1.084, 2.574, 14.95], [8.914, 8.372, 21.8], [6.02, 2.946, 14.841], [7.44, 3.042, 18.318], [5.413, 3.122, 21.796], [0.171, 5.607, 23.571], [1.91, 1.648, 23.182], [0.081, 7.609, 15.478], [5.565, 0.591, 19.371], [7.393, 4.169, 14.005], [2.7, 9.188, 15.072], [0.165, 9.488, 22.076], [0.158, 0.353, 23.551], [8.916, 6.905, 23.196], [0.671, 3.331, 18.381], [7.163, 4.24, 22.093], [0.421, 1.725, 19.674], [3.661, 2.796, 23.611], [0.168, 8.051, 23.609], [8.02, 8.262, 18.494], [8.734, 9.847, 17.805], [1.889, 3.624, 12.655], [2.683, 5.083, 11.495], [3.745, 9.526, 20.049], [9.668, 2.087, 15.358], [8.963, 3.914, 15.372], [2.791, 5.638, 17.743], [8.117, 4.926, 17.619], [1.769, 7.31, 14.548], [2.015, 0.528, 15.9], [6.377, 5.456, 15.22], [9.462, 7.338, 19.079], [2.126, 2.335, 10.462], [3.81, 2.704, 17.699], [4.737, 9.75, 12.8], [6.028, 5.958, 17.085], [3.891, 7.192, 18.413], [8.229, 7.355, 16.598], [2.816, 6.827, 16.114]]}, "structure_after_r2SCAN": {"cell_angstrom": [10.5, 10.5, 29.0], "elements": "Si O O Si O O O O O O O O O O Si O O O O Si O Si O Si O O O Si O O Si O Si Si O O O O O Si O O Si Si Si Si Si O O O O O O Si Si O O O Si Si Si Si O O O O O O Si Si O O O O O Hf O O Hf Hf O O O Hf Hf O Hf O Hf O O Hf O O O O O O O O O O Hf Hf O Hf O Hf Hf Hf O O Hf O O O O O O O O Hf O O O O O O Hf O O Hf O Hf Hf O Hf O Hf Hf Hf O O O Ga O O Ga O Sc O Sc O Sc Sc O O O Sc O Sc O O O", "tags": "01100000110010110111111101010010011001101110101111100110110000110000011012222112121222122211122222122121112111112111221112112121122211112221212211111111111111111111", "positions_angstrom": [[5.218, 5.362, 8.149], [1.528, 6.418, 12.039], [8.068, 3.892, 9.441], [4.324, 3.213, 6.26], [1.137, 1.319, 6.075], [6.629, 0.207, 6.278], [0.399, 10.289, 8.23], [4.559, 6.758, 7.59], [2.2, 4.802, 9.788], [2.216, 0.678, 12.559], [2.836, 3.386, 5.618], [2.194, 7.564, 6.805], [0.874, 8.138, 10.073], [7.838, 1.337, 8.395], [1.549, 3.387, 9.413], [9.885, 5.881, 10.259], [4.456, 1.588, 6.388], [9.06, 9.233, 9.935], [5.302, 8.674, 10.389], [8.994, 1.344, 12.197], [5.677, 7.275, 12.801], [4.448, 9.778, 9.564], [3.904, 0.348, 10.642], [5.648, 4.201, 10.903], [0.028, 6.51, 5.657], [9.43, 10.298, 12.352], [10.154, 7.907, 7.811], [0.288, 6.97, 11.068], [5.563, 3.87, 5.384], [4.366, 4.037, 7.682], [1.498, 1.991, 11.9], [4.326, 9.26, 6.437], [7.028, 4.199, 6.085], [9.458, 4.684, 9.226], [9.727, 7.754, 12.042], [3.38, 8.829, 8.802], [7.637, 2.713, 6.294], [7.287, 9.022, 11.866], [5.495, 5.372, 9.739], [1.472, 2.885, 6.354], [5.122, 9.198, 17.923], [5.421, 7.463, 15.89], [3.848, 0.447, 12.253], [0.607, 7.782, 6.487], [1.739, 3.656, 14.289], [0.201, 0.11, 6.608], [8.842, 9.038, 11.549], [6.818, 4.278, 12.029], [8.4, 5.84, 14.06], [8.073, 1.59, 10.921], [4.432, 1.739, 13.013], [1.792, 2.91, 7.946], [9.182, 0.542, 6.297], [5.723, 8.628, 11.949], [7.471, 2.378, 9.64], [9.522, 5.233, 7.707], [5.928, 2.784, 10.048], [10.422, 2.06, 12.008], [10.381, 8.952, 9.043], [7.81, 1.194, 6.793], [5.103, 0.162, 6.83], [3.623, 8.076, 7.376], [0.985, 5.048, 14.503], [-0.045, 3.469, 9.549], [5.194, 0.178, 8.437], [0.514, 9.245, 5.773], [6.644, 5.122, 7.38], [0.252, 3.848, 5.881], [9.777, 5.136, 6.12], [4.415, 2.328, 14.546], [3.32, 3.597, 14.69], [8.309, 4.967, 5.398], [2.38, 3.656, 18.646], [5.248, 7.967, 21.625], [5.25, 5.248, 21.44], [1.752, 6.502, 23.022], [1.751, 5.249, 21.44], [4.434, 4.315, 17.251], [9.177, 0.246, 19.307], [5.246, 1.247, 23.014], [7.822, 8.9, 14.535], [3.496, -0.046, 23.378], [3.623, 1.154, 19.266], [6.997, 9.085, 21.911], [-0.001, 3.84, 21.928], [1.746, 2.722, 21.632], [3.663, 8.24, 16.501], [6.995, 2.394, 23.448], [8.745, 1.247, 23.016], [8.748, 2.725, 21.635], [9.111, 1.939, 17.5], [5.055, 7.764, 19.42], [0.429, 4.731, 17.125], [6.997, 7.649, 23.444], [1.742, -0.001, 21.427], [8.752, 5.253, 21.446], [8.745, 0.0, 21.427], [1.75, 7.969, 21.624], [3.748, 1.29, 15.626], [-0.004, 2.394, 23.449], [5.246, -0.004, 21.426], [7.113, 3.852, 19.763], [3.498, 3.837, 21.92], [1.898, -0.023, 19.187], [7.327, 1.142, 19.456], [8.658, 5.244, 19.367], [3.5, 7.651, 23.443], [9.451, 5.517, 15.88], [6.831, 7.138, 14.44], [9.21, 8.856, 15.825], [6.812, 9.01, 19.783], [10.185, 4.021, 19.738], [5.249, 6.501, 23.023], [1.721, 1.448, 17.436], [2.274, 9.488, 17.431], [5.615, 1.739, 17.751], [6.995, -0.048, 23.383], [3.502, 5.206, 23.395], [4.284, 4.354, 11.767], [8.362, 1.916, 13.567], [0.111, 9.39, 19.742], [3.499, 9.085, 21.907], [6.575, 6.59, 18.74], [10.359, -0.034, 15.508], [6.999, 5.206, 23.401], [0.979, 2.342, 14.87], [8.749, 7.972, 21.633], [5.935, 2.725, 14.822], [7.292, 2.708, 18.141], [5.249, 2.721, 21.629], [0.006, 5.206, 23.404], [1.745, 1.247, 23.015], [-0.032, 7.358, 15.391], [5.438, 0.262, 19.218], [7.323, 3.941, 13.932], [2.584, 8.915, 14.894], [-0.0, 9.087, 21.909], [-0.006, -0.048, 23.384], [8.751, 6.504, 23.029], [0.554, 3.007, 18.24], [6.998, 3.839, 21.926], [0.287, 1.376, 19.512], [3.496, 2.395, 23.444], [0.003, 7.65, 23.442], [7.887, 7.923, 18.334], [8.597, 9.536, 17.687], [1.867, 3.464, 12.618], [2.647, 4.978, 11.518], [3.552, 9.126, 19.879], [9.558, 1.837, 15.29], [8.899, 3.679, 15.259], [2.672, 5.311, 17.532], [7.97, 4.615, 17.464], [1.621, 7.076, 14.384], [1.892, 0.235, 15.746], [6.249, 5.224, 15.068], [9.313, 6.983, 18.935], [2.035, 2.208, 10.413], [3.668, 2.377, 17.587], [4.712, 9.665, 12.747], [5.87, 5.66, 16.94], [3.812, 6.833, 18.198], [8.103, 7.093, 16.473], [2.706, 6.544, 15.925]]}, "run_times": ["melt and quench of 2 cells with the learned potential PET-MAD, 64 runs (164 atoms): 4,152 to 5,146 s each on 4 vCPUs (AMD EPYC).", "r²SCAN relaxation, 127 runs (164 atoms): 97 to 1,127 s each on 16 vCPUs (AMD EPYC, Intel Xeon).", "HSE06 single point, 4 runs (164 atoms): 407 to 981 s each on 16 vCPUs (AMD EPYC, Intel Xeon)."]}